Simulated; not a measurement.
{"formula": "NdIr2Si2", "space_group": "P4/nmm", "property": "orbital make-up of the electronic states", "method": {"name": "r²SCAN, with Löwdin's projections of the states", "program": "our DFT code", "known_error": "In our tests on 61 crystals, our DFT code and VASP agreed within 0.05 eV on a centre and 1 point on a share nine times in ten, but another choice of orbitals often changes a share by 10 to 60% of itself, and typically moves a centre by 0.1 eV, or by 0.3 for an early metal's d and 0.7 for a metal's p."}, "notes": ["Our DFT code projects the states on free atoms' orbitals, made orthogonal by Löwdin's method, and our own script averages over energy, so counts and shares are approximate.", "A shell's centre is the mean energy of the middle 80% of its filled states, over all its element's atoms, and its marks are the means around their 10% and 90% points. Its count includes its share of the bonds, so a formally empty shell has one too.", "Energies are from the Fermi level, and states are counted down to −12 eV, or −17 for Nd 5d and Si 3p. A shell may have gaps between its marks, so its centre is a mean and needn't be a level. Weight in a distant band can pull a mark far out, and the centre too.", "Densities of states are of both spins, and are converged to about 5%, except beside narrow peaks and in dips. Those at the Fermi level are averaged over about 0.1 eV, so beside a steep edge they take in its tail.", "The rest of the states lies in shells that aren't named, such as most elements' outer s, or in no orbital, as between the atoms. Most metals' empty p shells aren't projected on, so their neighbours' counts and shares take in part of that weight.", "The d shell of Nd is wide enough to take in part of the neighbours' states, so its weight in the filled states and at the Fermi level can be too high.", "These states are calculated without spin–orbit coupling, which would split Ir 5d.", "The remaining notes are on the crystal's structure and ground state.", "A real form can lie above another if it is made at high pressure or temperature. DFT can also misrank two forms, as r²SCAN puts rutile above anatase, and hcp Co above bcc.", "Nd is calculated as trivalent, with its 4f electrons held in the core, so their moment and levels are left out. Its PAW file is pslibrary's, regenerated with an added f projector that was set by agreement with VASP.", "The ground state's values with spin–orbit coupling are our DFT code's without it, plus the changes that VASP finds in r²SCAN, since our DFT code can't add it with our PAW files that hold 4f electrons in the core."], "caution": "The crystal's structure or ground state is in some doubt; see the notes after the results.", "values": {"filled_shells": {"Nd 5d": {"electrons_per_atom": 2.3, "centre_eV": -2.92, "lower_mark_eV": -8.0, "upper_mark_eV": -0.3}, "Ir 5d": {"electrons_per_atom": 8.1, "centre_eV": -3.37, "lower_mark_eV": -5.8, "upper_mark_eV": -1.5}, "Si 3p": {"electrons_per_atom": 2.7, "centre_eV": -4.12, "lower_mark_eV": -6.9, "upper_mark_eV": -0.7}}, "states_at_the_fermi_level_per_eV_per_atom": 0.48, "mean_states_per_eV_per_atom_in_ranges_from_the_fermi_level": {"−1.5 to 0 eV": 0.49, "−0.3 to 0 eV": 0.54, "0 to 0.3 eV": 0.4, "0 to 1.5 eV": 0.4}, "shares_at_the_fermi_level_percent": {"Ir 5d": 33, "Si 3p": 28, "Nd 5d": 27, "the rest": 11}, "states_at_the_fermi_level_per_eV_per_atom_of_its_element": {"Nd 5d": 0.66, "Ir 5d": 0.4, "Si 3p": 0.34}}, "structure": {"origin_choice": 2, "cell": {"a": 4.169, "c": 9.868}, "sites": [["Nd", "2c", 0.25, 0.25, 0.2554], ["Ir", "2a", 0.75, 0.25, 0], ["Ir", "2c", 0.25, 0.25, 0.6266], ["Si", "2b", 0.75, 0.25, 0.5], ["Si", "2c", 0.25, 0.25, 0.8711]], "relaxed_in": "r²SCAN", "starting_structure": "a calculated one from the Materials Project"}, "ground_state": {"method": "r²SCAN", "program": "our DFT code", "energy_above_hull_meV_per_atom": 26, "magnetic_order_without_4f_moments": "none"}, "notes_on_the_results": {"notes": ["Within 1.5 eV of the Fermi level the density of states, per eV and atom and averaged over about 0.1 eV, is highest (0.58) at −0.40 eV. Within 1.5 eV of the Fermi level it is lowest (0.32) at +0.45 eV.", "The remaining notes are on the crystal's structure and ground state.", "The crystal lies 26 meV per atom above another structure of this formula, one from the Materials Project in space group I4/mmm."]}, "run_times": {"this_property": ["Our DFT code, r²SCAN single point with density of states (10 atoms, 324 k-points, 1,792-point k-mesh for the density of states): 19 s on 16 vCPUs (AMD EPYC)."]}}